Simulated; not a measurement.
{"formula": "Sr4Rh3Zn", "space_group": "Pmm2", "property": "orbital make-up of the electronic states", "method": {"name": "r²SCAN, with Löwdin's projections of the states", "program": "our DFT code", "known_error": "In our tests on 61 crystals, our DFT code and VASP agreed within 0.05 eV on a centre and 1 point on a share nine times in ten, but another choice of orbitals often changes a share by 10 to 60% of itself, and typically moves a centre by 0.1 eV, or by 0.3 for an early metal's d and 0.7 for a metal's p."}, "notes": ["Our DFT code projects the states on free atoms' orbitals, made orthogonal by Löwdin's method, and our own script averages over energy, so counts and shares are approximate.", "A shell's centre is the mean energy of the middle 80% of its filled states, over all its element's atoms, and its marks are the means around their 10% and 90% points. Its count includes its share of the bonds, so a formally empty shell has one too.", "In our tests against measurement (in arXiv:1505.05245 and arXiv:2007.11150), r²SCAN put the d states of Zn and Cd 1.6 to 3.2 eV too high.", "Energies are from the Fermi level, and states are counted down to −12 eV, or −17 for Zn 3d. A shell may have gaps between its marks, so its centre is a mean and needn't be a level. Weight in a distant band can pull a mark far out, and the centre too.", "Densities of states are of both spins, and are converged to about 5%, except beside narrow peaks and in dips. Those at the Fermi level are averaged over about 0.1 eV, so beside a steep edge they take in its tail.", "The rest of the states lies in shells that aren't named, such as most elements' outer s, or in no orbital, as between the atoms. Most metals' empty p shells aren't projected on, so their neighbours' counts and shares take in part of that weight.", "The empty d shell of Sr is projected on for the shares, and not for the counts.", "The d shell of Sr is wide enough to take in part of the neighbours' states, so its weight at the Fermi level can be too high."], "caution": "The crystal's structure or ground state is in some doubt; see the notes after the results.", "structure": {"cell": {"a": 4.489, "b": 4.609, "c": 10.796}, "sites": [["Sr", "1a", 0, 0, 0], ["Sr", "1b", 0, 0.5, 0.4969], ["Sr", "1c", 0.5, 0, 0.2952], ["Sr", "1d", 0.5, 0.5, 0.7734], ["Rh", "1a", 0, 0, 0.6824], ["Rh", "1b", 0, 0.5, 0.1883], ["Rh", "1c", 0.5, 0, 0.5959], ["Zn", "1d", 0.5, 0.5, 0.0928]], "relaxed_in": "r²SCAN", "starting_structure": "a calculated one from the Alexandria database"}, "values": {"filled_shells": {"Rh 4d": {"electrons_per_atom": 8.8, "centre_eV": -1.87, "lower_mark_eV": -3.5, "upper_mark_eV": -0.8}, "Zn 3d": {"electrons_per_atom": 10.0, "centre_eV": -7.19, "lower_mark_eV": -7.3, "upper_mark_eV": -7.1}}, "states_at_the_fermi_level_per_eV_per_atom": 0.51, "mean_states_per_eV_per_atom_in_ranges_from_the_fermi_level": {"−1.5 to 0 eV": 1.08, "−0.3 to 0 eV": 0.73, "0 to 0.3 eV": 0.38, "0 to 1.5 eV": 0.61}, "shares_at_the_fermi_level_percent": {"Rh 4d": 44, "Sr 4d": 30, "the rest": 25}, "states_at_the_fermi_level_per_eV_per_atom_of_its_element": {"Sr 4d": 0.31, "Rh 4d": 0.59, "Zn 3d": 0.011}}, "ground_state": {"method": "r²SCAN", "program": "our DFT code", "energy_above_hull_meV_per_atom": 34, "magnetic_order": "antiferromagnetic", "kind_of_order_is_decided_in_this_method": false}, "notes_on_the_results": {"notes": ["Within 1.5 eV of the Fermi level the density of states, per eV and atom and averaged over about 0.1 eV, is highest (2.22) at −1.35 eV. It stays above half of that from −2.43 to −1.02 eV, which reaches beyond those 1.5 eV. Within 1.5 eV of the Fermi level it is lowest (0.36) at +0.15 eV.", "The remaining notes are on the crystal's structure and ground state.", "The magnetic order is undecided, since the lowest states are too close to rank with confidence. DFT often gives a metal weak moments that the real one lacks, so this one's may not be real.", "The ground state leaves out spin–orbit coupling, which is strong on Rh, and can change or remove the moments, and with them the order and any gap."]}, "run_times": {"this_property": ["Our DFT code, r²SCAN single point with density of states, 2 runs (16 atoms, 192 k-points, 630-point k-mesh for the density of states, spin-polarised): 2.2 to 2.8 min each on 16 vCPUs (AMD EPYC).", "Of these, the runs added for the analysis of the shells (methods run: r²SCAN) used 36 vCPU-minutes.", "Of these, the runs added for the analysis of the Fermi level (methods run: r²SCAN) used 45 vCPU-minutes.", "A calculation may also rest on runs that weren't added for it."]}}